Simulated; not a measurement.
{"formula": "CaGe3", "space_group": "I4/mmm", "property": "plasma frequency and Fermi velocity", "method": {"name": "r²SCAN", "program": "The DFT code and BoltzTraP2 26.3.1", "known_error": "In our tests on 28 metals, its plasma frequencies missed the measured ones by 13% in the median and were mostly too high, most of all in the magnets Fe and FeSn, at 1.7 and 2.6 times the measured."}, "notes": ["BoltzTraP2 interpolated the bands from 8125 irreducible k-points. The sums over the Fermi surface are at 300 K, without spin–orbit coupling. The plasma frequency is Drude's, unscreened. All electrons are taken to have one mean free path λ, which isn't calculated. Correlations that make electrons heavier are left out."], "caution": "The crystal's structure or ground state is in some doubt; see the notes after the results.", "structure": {"cell": {"a": 7.673, "c": 11.296}, "sites": [["Ca", "4d", 0, 0.5, 0.25], ["Ca", "4e", 0, 0, 0.1671], ["Ge", "8i", 0.3337, 0, 0], ["Ge", "16m", 0.1822, 0.1822, 0.3862]], "relaxed_in": "r²SCAN", "starting_structure": "a calculated one from the Materials Project"}, "values": {"plasma_frequency_eV": 4.77, "rms_fermi_velocity_1e5_m_per_s": 7.19, "resistivity_times_mean_free_path_1e-16_ohm_m2": 16.8, "lowest_plasma_frequency_eV": 3.52, "highest_plasma_frequency_eV": 5.29, "resistivity_times_mean_free_path_along_best_axis_1e-16_ohm_m2": 14.1, "resistivity_times_mean_free_path_along_worst_axis_1e-16_ohm_m2": 27.2}, "ground_state": {"method": "r²SCAN", "program": "dft", "energy_above_hull_meV_per_atom": 164, "magnetic_order": "none"}, "notes_on_the_results": {"notes": ["The plasma frequency is 5.29 eV in the ab plane and 3.52 along c, with a root mean square of 4.77. On their own k-mesh, these sums have 0.35 states per eV and atom at the Fermi level.", "The resistivity times λ is 14.1 × 10⁻¹⁶ Ω m² in the ab plane and 27.2 along c, with a harmonic mean of 16.8.", "The remaining notes are on the crystal's structure and ground state.", "Learned potentials relaxed some other structures of this formula and put them higher, and DFT didn't calculate them, so one may still be lower."]}, "run_times": {"this_property": ["r²SCAN single point with band energies, 18 runs (16 atoms, 5×5×5 k-mesh): from 9 s (bands at 30 k-points) to 1.7 min (bands at 1,625 k-points) on 16 vCPUs (AMD EPYC), summing to 16 min.", "BoltzTraP2, band interpolation and Boltzmann transport, 6 runs (16 atoms, 7 bands): from 6 s (30 irreducible k-points) to 86 s (2,844 irreducible k-points) on 4 vCPUs (Intel Xeon), summing to 2.4 min.", "BoltzTraP2, band interpolation and Boltzmann transport (16 atoms, 7 bands, 8,125 irreducible k-points): 6.2 min on 32 vCPUs (AMD EPYC).", "Together these used 7.7 vCPU-hours."]}}